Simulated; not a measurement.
{"formula": "AsSe2", "space_group": "C2/m", "property": "Seebeck coefficient against doping and temperature", "of": {"carriers": "holes"}, "method": {"name": "Boltzmann equation at a constant relaxation time, on r²SCAN's bands with spin–orbit coupling and without rVV10", "program": "The DFT code and BoltzTraP2 26.3.1", "known_error": "In our tests on 18 doped crystals with gaps under 1 eV in r²SCAN, it missed 76 measured coefficients by 24 μV/K in the median, and nine in ten by under 100."}, "notes": ["BoltzTraP2 interpolated the bands from 636 k-points that symmetry leaves distinct, and misses further points near the edges by about 2 meV.", "Each mass is that of one parabolic band with as many holes and the same conductivity or Seebeck coefficient. Those are of the holes alone, and count the undoped crystal's own among them.", "The values without an axis are for grains of all orientations side by side. In so low a symmetry the axes are the conductivity's principal ones, which are found anew at each doping and temperature.", "While one sign of carrier conducts, the coefficient depends on how the relaxation time changes with energy, and not on its length. The second set of values has scattering in proportion to the density of states, which in doped crystals missed measurements by more, nearly always falling short, and sometimes had the wrong sign.", "The highest power factor is sought among the dopings of 10¹⁷ to 10²¹ per cm³ that give the coefficient the carriers' own sign, and leave the Fermi level within 0.5 eV of the gap.", "Doping only moves the Fermi level in the static crystal's bands, which is crude at 10²¹ per cm³. Phonon drag and polarons are left out, and whether the crystal can be so doped or so heated isn't calculated."], "caution": "Some of these results are doubtful; see the notes after them.", "structure": {"cell": {"a": 14.973, "b": 3.851, "c": 5.711, "beta": 111.29}, "sites": [["As", "4i", 0.1567, 0, 0.0564], ["Se", "4i", 0.2096, 0, 0.7109], ["Se", "4i", 0.4726, 0, 0.1706]], "relaxed_in": "r²SCAN+rVV10", "starting_structure": "a calculated one from the Alexandria database"}, "values": {"net_doping_per_cm3": [1e+18, 1e+19, 1e+20, 1e+21], "seebeck_coefficient_microvolt_per_K": {"300 K": [582, 385, 195, 57], "600 K": [660, 470, 275, 104], "900 K": [152, 489, 323, 141]}, "seebeck_coefficient_with_scattering_by_density_of_states_microvolt_per_K": {"300 K": [532, 335, 154, 23], "600 K": [561, 420, 226, 63], "900 K": [-294, 316, 271, 96]}, "seebeck_coefficient_by_axis_microvolt_per_K": {"best conducting": {"300 K": [582, 385, 194, 52], "600 K": [657, 466, 270, 98], "900 K": [210, 488, 317, 135]}, "second": {"300 K": [582, 385, 197, 66], "600 K": [666, 479, 285, 114], "900 K": [125, 495, 333, 149]}, "third": {"300 K": [578, 381, 192, 70], "600 K": [657, 480, 286, 123], "900 K": [-157, 460, 342, 162]}}, "conductivity_over_relaxation_time_1e18_per_ohm_m_s": {"300 K": [0.061, 0.61, 6.0, 52], "600 K": [0.056, 0.56, 5.5, 48], "900 K": [0.16, 0.52, 5.0, 44]}, "conductivity_over_relaxation_time_by_axis_1e18_per_ohm_m_s": {"best conducting": {"300 K": [0.13, 1.3, 13, 100], "600 K": [0.11, 1.1, 11, 93], "900 K": [0.3, 1.0, 9.8, 85]}, "second": {"300 K": [0.048, 0.48, 4.7, 45], "600 K": [0.046, 0.45, 4.5, 43], "900 K": [0.15, 0.45, 4.3, 40]}, "third": {"300 K": [0.0093, 0.092, 0.89, 8.2], "600 K": [0.0087, 0.085, 0.85, 8.1], "900 K": [0.043, 0.089, 0.82, 7.9]}}, "undoped_seebeck_coefficient_microvolt_per_K": {"600 K": -108, "900 K": -43}, "undoped_seebeck_coefficient_with_scattering_by_density_of_states_microvolt_per_K": {"600 K": -559, "900 K": -359}, "undoped_seebeck_coefficient_by_axis_microvolt_per_K": {"best conducting": {"600 K": -18, "900 K": 19}, "second": {"600 K": -187, "900 K": -68}, "third": {"600 K": -411, "900 K": -320}}, "undoped_conductivity_over_relaxation_time_1e18_per_ohm_m_s": {"600 K": 0.0083, "900 K": 0.16}, "undoped_conductivity_over_relaxation_time_by_axis_1e18_per_ohm_m_s": {"best conducting": {"600 K": 0.015, "900 K": 0.29}, "second": {"600 K": 0.0078, "900 K": 0.15}, "third": {"600 K": 0.0023, "900 K": 0.051}}, "undoped_carriers_of_each_sign_per_cm3": {"600 K": 5.7e+16, "900 K": 1.3e+18}, "fermi_level_below_the_valence_band_top_eV": {"300 K": [-0.11, -0.05, 0.02, 0.17], "600 K": [-0.28, -0.16, -0.03, 0.15], "900 K": [-0.42, -0.29, -0.1, 0.12]}, "conductivity_mass_in_electron_masses": {"300 K": [0.46, 0.46, 0.47, 0.55], "600 K": [0.5, 0.5, 0.51, 0.59], "900 K": [0.56, 0.56, 0.57, 0.64]}, "seebeck_mass_in_electron_masses": {"300 K": [2.0, 2.0, 2.0, 1.9], "600 K": [1.9, 1.9, 1.9, 1.9], "900 K": [1.9, 1.9, 1.9, 1.9]}, "highest_power_factor_over_relaxation_time_1e10_W_per_m_K2_s": {"300 K": 24, "600 K": 58, "900 K": 89}, "doping_at_that_power_factor_per_cm3": {"300 K": 2e+20, "600 K": 5e+20, "900 K": 7e+20}, "seebeck_coefficient_at_that_power_factor_microvolt_per_K": {"300 K": 146, "600 K": 155, "900 K": 163}, "gap_of_these_bands_eV": 0.75}, "ground_state": {"method": "r²SCAN+rVV10", "program": "dft", "energy_above_hull_meV_per_atom": 41, "magnetic_order": "none"}, "notes_on_the_results": {"notes": ["The undoped crystal's own electrons and holes change the coefficient by 10 μV/K or more up to 10¹⁹ per cm³ at 900 K, and the second set's often at heavier doping and lower temperature too. Those values hang on the gap, and on giving electrons and holes the same relaxation time. r²SCAN usually makes a gap too narrow. HSE06 gives these bands a gap of 1.08 eV.", "The bands have a gap of 0.75 eV, against a gap of 0.76 eV without spin–orbit coupling.", "Within 0.3 eV of their top, the valence bands have maxima at a point near k = (1.14, 0.18, −0.35) (4 valleys), at the zone-boundary point k = (0, 0, 0.5) (one valley, 0.18 eV lower) and at a point near k = (0.99, 0.24, −0.5) (2 valleys, 0.29 eV lower). Here k is in the reciprocal axes of the conventional cell. Valleys with a barrier of under 15 meV between them count as one.", "The undoped values hang on the gap, and the coefficient above all on the assumption that electrons and holes have the same relaxation time. At 600 K they hold only for a perfect crystal, since a real one's defects can outnumber so few carriers. At 300 K the gap is too wide for the sums to give them.", "The remaining notes are on the crystal's structure and ground state.", "Another structure of this formula, one from Alexandria in space group C2, lies 26 meV per atom below the crystal.", "At its size, the gap in r²SCAN+rVV10 is typically 20 to 40% too narrow, by our tests, and can be under half the real one."]}, "run_times": {"this_property": ["r²SCAN single point, 2 runs (6 atoms): 6 s (64 k-points) and 12 s (240 k-points) on 4 vCPUs (AMD EPYC).", "r²SCAN single point with band energies (6 atoms, 196 k-points, bands at 216 k-points): 9 s on 16 vCPUs (AMD EPYC).", "r²SCAN single point with band energies, 2 runs (6 atoms, 196 k-points): 9 s (bands at 17 k-points) and 11 s (bands at 65 k-points) on 4 vCPUs (AMD EPYC).", "r²SCAN+SOC single point with band energies, 4 runs (6 atoms, 135 k-points): from 14 s (bands at 36 k-points) to 39 s (bands at 303 k-points) on 16 vCPUs (AMD EPYC), summing to 1.7 min.", "BoltzTraP2, band interpolation and Boltzmann transport (6 atoms, 7 bands, 636 irreducible k-points): 27 s on 4 vCPUs (AMD EPYC).", "BoltzTraP2, band interpolation and search for valleys (6 atoms, 7 bands, 636 irreducible k-points): 26 s on 4 vCPUs (AMD EPYC).", "Together these used 36 vCPU-minutes."]}}